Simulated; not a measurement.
{"formula": "Sr(NO3)2", "space_group": "Pa-3", "property": "the electronic and static permittivities, Born charges and optical vibrations at Γ", "method": {"name": "the dielectric response, starting from the crystal as relaxed in HSEsol", "program": "our DFT code", "run_in": "HSEsol", "as_run": ["Our DFT code calculated the response to a field and the vibrations at Γ by perturbation theory in HSEsol, for the relaxed crystal."], "by_quantity": ["birefringence: HSEsol, of the electrons alone, at long wavelengths; in size", "refractive index: HSEsol, of the electrons alone, at long wavelengths"], "in_general": "Perturbation theory gives the electronic permittivity and, except in most magnets, the Born charges. Where it can't take the ground state's functional, another stands in. Harmonic vibrations give the ions' part. Against measurements, r²SCAN's electronic permittivity was typically 5% off (HSE06's 2%), at worst 31% high or 66% low, and the top frequency 3%. Across 120 crystals, r²SCAN's static permittivity was typically 4% off below 20, and 21% above. Our DFT code gives the electrons' response and force constants. A repeat uses VASP. Our own scripts take slopes where runs give only forces or Berry phases, impose symmetry and sum rules, find the modes, and apply Gonze and Lee's formulas."}, "notes": ["Our DFT code calculated the response to a field and the vibrations at Γ by perturbation theory in HSEsol, for the relaxed crystal."], "values": {"electronic_permittivity": 2.43, "static_permittivity": 5.9, "refractive_index": 1.559, "birefringence": 0, "lowest_optical_vibration_at_Γ_in_cm⁻¹": 60, "highest_vibration_at_Γ_without_the_longitudinal_shift_in_cm⁻¹": 1550, "highest_vibration_at_Γ_with_the_longitudinal_shift_in_cm⁻¹": 1572}, "structure": {"cell": {"a": 7.717}, "sites": [["Sr", "4a", 0, 0, 0], ["N", "8c", 0.3406, 0.3406, 0.3406], ["O", "24d", 0.0289, 0.7304, 0.781]], "relaxed_in": "HSEsol", "starting_structure": "a measured one from the Crystallography Open Database"}, "notes_on_the_results": {"notes": ["Electronic permittivity ε∞, with the ions held: 2.43. Well below the gap and above the vibrations, the mean gives a refractive index of 1.559.", "Born charges in e, as means over directions: Sr +2.49 (principal values +2.11, +2.69 and +2.69), N +2.06 (principal values +0.32, +2.94 and +2.94), O −1.10 (principal values −1.93, −1.01 and −0.37).", "Static permittivity, with the ions free and the cell held: 5.91. Of the 3.48 that the ions add to the mean, 1.44 comes from the vibration at 158 cm⁻¹ (kinetic energy 51% O, 36% Sr and 13% N) and 1.21 from that at 112 cm⁻¹ (49% Sr and 43% O). The lowest vibration that adds 0.1 or more is at 60 cm⁻¹ (49% O, 41% Sr and 10% N), and adds 0.21. The polar vibrations' mean frequency, weighted by what each adds and taken over inverse squares, is 122 cm⁻¹.", "Optical vibrations at Γ, without the longitudinal shift, run from 60 to 1550 cm⁻¹, and number 105. The lowest one's kinetic energy is 49% O, 41% Sr and 10% N, and the highest one's 70% N and 30% O. With the field that a long polar wave brings, the highest frequency in any direction is 1572 cm⁻¹."]}, "run_times": {"this_calculation": ["Our DFT code, HSEsol DFPT Γ-point phonons with their ground state (36 atoms, 3×3×3 k-mesh): 26 min on 32 vCPUs (AMD EPYC).", "Our DFT code, HSEsol single point (36 atoms, 2×2×2 k-mesh): 33 s on 16 vCPUs (AMD EPYC).", "Our DFT code, HSEsol DFPT permittivity and Born charges with their ground state (36 atoms, 2×2×2 k-mesh): 2.9 min on 16 vCPUs (AMD EPYC).", "Together these used 15 vCPU-hours."]}}